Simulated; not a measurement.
{"material": "V₃Rh on AlGaN₂(0001)", "family": "contacts to nitride semiconductors", "design": {"semiconductor": "AlGaN2", "face": "(0001)", "contact": "V3Rh"}, "name": "V₃Rh on AlGaN₂(0001)", "semiconductor": "AlGaN2", "semiconductor_face": "(0001)", "contact": "V3Rh", "contact_structure": "relaxed from COD 1538188", "contact_space_group": "Pm-3n", "spin": "none, so any magnetic order is left out", "terminating_element": null, "segregated_element": null, "method": "Periodic cells of alternating semiconductor and contact, each with two interfaces and its own orientation of the contact, which takes the strain. The learned potential PET-MAD chose each cell's endings and arrangement. Our DFT code then relaxed all but the semiconductor's middle in r²SCAN (PAW, 480 eV). A barrier joins r²SCAN's Fermi level to the bulk's HSE06 band edges through the electrostatic potential in that middle, with spin–orbit coupling in the valence edge. It is the named face's, and the interface energy is the mean of that face's and the opposite one's. The interface energy is against the bulk semiconductor and the strained contact, whose strain energy is the learned potential's, at the chemical potentials given, which are in the middle of any range that is left free, and against the pure element for any added atoms. That with no reservoir has each cell at the potentials that favour it least, of those that the two crystals allow with the difference between the two mixed elements held as given. A relaxation has settled once its forces are under 0.12 eV/Å and the next step promises under 0.03 eV, or once they are under 0.35 eV/Å and two steps have gained under 0.03 eV.", "check_against_measurements": {"summary": "This method failed its comparison with measurements on such contacts. Against published electron barriers of 13 contacts on GaN and AlN, it was 1.16 eV off (root mean square), though studies of n-type and p-type layers differ by more than that among themselves. Within one study, the difference between two contacts was 1.00 eV off, which is worse than the 0.42 eV of predicting none. AlGaN₂, BN, most compounds and interface energies are unchecked. That comparison came before the search was made to favour stoichiometric faces, and a rerun of most of its cases was still worse than predicting none. The calculated gaps of GaN and AlN are 3.15 and 5.61 eV, against a measured 3.43 (Liu et al., MRS Proceedings) and 6.02 (Physical Review B 82, 075208, 2010). So these values are this method's, and aren't known to be a real contact's.", "properties": {}}, "notes": ["across this face the ordered alloy is a stack of pure planes, and each face is tried with only three of its four endings, so which parent compound's layer the contact meets, and a surplus of up to a plane, needn't be a preference", "on this polar face the barrier is rough, as the potential's slope in the semiconductor's middle is followed in a straight line to the face", "every interface is clean and at 0 K; the search lets the outer 3 to 4 Å of each crystal mix, which for a reactive metal can take up most or all of the contact, as that may be only 11 Å thick", "the search is short and can miss the lowest arrangement, and the barriers have no image lowering or band bending", "the k-mesh is shifted to leave out the zone's centre, so states at a band's very edge aren't sampled; a negative barrier means that the Fermi level lies in the band, and its size is rough", "VASP supplied the band edges' small steps from the k-mesh to the true extrema, and the spin–orbit shift", "the two mixed elements' chemical potentials differ as the energies of formation of AlN and GaN do, or as nearly as the contact allows", "in choosing the cells, any more or less N than a stoichiometric face has was priced at whichever end of the semiconductor's range of chemical potentials favours it least", "AlGaN₂ is an ordered crystal, which stands for the alloy with equal parts", "the search could add or remove outer atoms, so the element that meets the contact needn't be the one that usually ends this face"], "caution": "Some of these results are doubtful; see the notes after them.", "electron_barrier_eV": 0.79, "hole_barrier_eV": 3.39, "hse06_band_gap_eV": 4.18, "interface_energy_J_per_m2": 0.93, "interface_energy_with_no_reservoir_J_per_m2": 1.81, "values_are": "means over the cells", "cells_without_a_result": 0, "barrier_standard_error_eV": 0.19, "barrier_standard_error_is": "from the 0.27 eV by which such a contact's cells usually scatter", "chemical_potentials_against_the_elements_eV": {"Al": -2.6, "Ga": -0.65, "N": -0.65, "V": -0.24, "Rh": -0.73}, "cells": [{"contact_face": "(111)", "contact_strains_percent": [-6.3, -6.3], "area_angstrom2": 34.3, "formula": "Al16Ga16N37Rh8V29", "electron_barrier_eV": 0.94, "hole_barrier_eV": 3.24, "interface_energy_J_per_m2": 0.87, "rough_electron_barrier_at_the_opposite_face_eV": 1.86, "k_mesh": [6, 6, 1], "largest_force_eV_per_angstrom": 0.071, "relaxation_settled": true, "thickest_mixed_layer_angstrom": 0.6, "contact_atoms": 37, "contact_atoms_over_3.6_angstrom_from_the_semiconductors": 16, "structure_from_the_learned_potential": {"lattice_angstrom": [[6.291, 0.0, 0.0], [-3.145, 5.448, 0.0], [-0.369, -1.263, 35.814]], "species": ["V", "V", "V", "Rh", "V", "V", "V", "Rh", "N", "V", "V", "V", "N", "N", "N", "N", "Ga", "Ga", "Ga", "Ga", "N", "N", "N", "N", "Al", "Al", "Al", "Al", "N", "N", "N", "N", "Ga", "Ga", "Ga", "Ga", "N", "N", "N", "N", "Al", "Al", "Al", "Al", "N", "N", "N", "N", "Ga", "Ga", "Ga", "Ga", "N", "N", "N", "N", "Al", "Al", "Al", "Al", "N", "N", "N", "N", "Ga", "Ga", "Ga", "Ga", "Al", "N", "N", "N", "N", "Al", "Al", "Al", "N", "N", "N", "V", "V", "V", "N", "V", "V", "Rh", "V", "V", "V", "Rh", "V", "V", "V", "Rh", "V", "V", "V", "Rh", "V", "V", "V", "Rh", "V", "V", "V", "Rh"], "cartesian_positions_angstrom": [[3.186, 2.733, -15.28], [-0.807, 4.044, -15.272], [5.475, 1.402, -15.276], [1.565, 4.543, -14.477], [-2.349, 4.968, -13.882], [3.15, 0.943, -13.875], [0.752, 2.268, -13.871], [4.713, 2.723, -12.863], [1.56, 0.899, -12.698], [2.203, 3.016, -12.336], [-0.089, 4.763, -12.337], [5.739, 0.409, -12.326], [4.719, 2.72, -10.61], [1.638, 2.749, -10.49], [-0.01, 5.376, -10.49], [6.236, 0.04, -10.482], [3.193, 1.763, -9.877], [0.021, 1.882, -9.873], [-1.64, 4.52, -9.873], [1.571, 4.537, -9.772], [3.157, 1.801, -7.92], [0.007, 1.832, -7.918], [-1.59, 4.536, -7.918], [1.572, 4.539, -7.859], [4.718, 2.723, -7.317], [0.002, 0.014, -7.311], [-0.014, 5.442, -7.31], [1.585, 2.714, -7.31], [0.0, 0.006, -5.432], [-1.574, 2.724, -5.435], [3.139, -0.001, -5.431], [1.576, 2.72, -5.431], [1.572, 4.541, -4.758], [3.147, 1.814, -4.752], [-1.577, 4.54, -4.752], [0.0, 1.82, -4.752], [1.573, 4.54, -2.798], [3.145, 1.816, -2.798], [-1.573, 4.54, -2.798], [0.0, 1.816, -2.798], [0.0, 0.0, -2.226], [-1.573, 2.724, -2.226], [3.145, 0.0, -2.226], [1.573, 2.724, -2.226], [0.0, 0.0, -0.334], [-1.573, 2.724, -0.334], [3.145, 0.0, -0.334], [1.573, 2.724, -0.334], [1.573, 4.54, 0.334], [3.145, 1.816, 0.334], [-1.573, 4.54, 0.334], [0.0, 1.816, 0.334], [1.573, 4.54, 2.3], [3.145, 1.816, 2.3], [-1.573, 4.54, 2.3], [0.0, 1.816, 2.3], [0.0, 0.0, 2.872], [-1.573, 2.724, 2.872], [3.145, 0.0, 2.872], [1.573, 2.724, 2.872], [-0.0, 0.007, 4.776], [-1.569, 2.728, 4.776], [3.143, -0.0, 4.808], [1.567, 2.718, 4.788], [1.591, 4.534, 5.394], [3.154, 1.835, 5.396], [-1.594, 4.533, 5.406], [-0.011, 1.814, 5.439], [3.148, -0.005, 7.677], [3.164, 1.816, 7.413], [-0.019, 1.812, 7.412], [1.587, 4.535, 7.41], [-1.59, 4.543, 7.42], [1.568, 2.7, 7.94], [4.723, 2.722, 8.043], [6.282, 0.021, 8.043], [1.57, 2.676, 9.807], [-1.558, 2.915, 9.931], [3.14, 5.439, 9.931], [0.066, 3.797, 10.377], [3.051, 3.611, 10.576], [1.362, 1.012, 10.821], [3.071, 0.168, 10.908], [5.012, 0.211, 11.428], [-1.207, 2.621, 11.913], [1.27, 3.212, 12.572], [-0.431, 5.175, 12.867], [3.567, 3.84, 13.173], [0.435, 0.943, 13.211], [4.285, 1.421, 13.964], [-0.38, 3.304, 14.65], [1.954, 4.633, 14.633], [2.003, 1.905, 14.727], [-1.924, 5.09, 15.397], [3.56, 0.094, 16.172], [-0.399, 1.473, 16.111], [3.561, 2.813, 16.138], [1.195, 3.275, 16.86], [2.796, 5.103, 17.584], [1.981, 0.993, 17.62], [-1.166, 3.738, 17.622], [4.348, 1.462, 18.334], [0.445, 1.943, 19.07], [2.732, 3.294, 19.069], [0.425, 4.6, 19.076], [-1.947, 5.094, 19.783]]}, "structure_relaxed_in_r2scan": {"lattice_angstrom": [[6.291, 0.0, 0.0], [-3.145, 5.448, 0.0], [-0.396, -1.256, 35.836]], "species": ["V", "V", "V", "Rh", "V", "V", "V", "Rh", "N", "V", "V", "V", "N", "N", "N", "N", "Ga", "Ga", "Ga", "Ga", "N", "N", "N", "N", "Al", "Al", "Al", "Al", "N", "N", "N", "N", "Ga", "Ga", "Ga", "Ga", "N", "N", "N", "N", "Al", "Al", "Al", "Al", "N", "N", "N", "N", "Ga", "Ga", "Ga", "Ga", "N", "N", "N", "N", "Al", "Al", "Al", "Al", "N", "N", "N", "N", "Ga", "Ga", "Ga", "Ga", "Al", "N", "N", "N", "N", "Al", "Al", "Al", "N", "N", "N", "V", "V", "V", "N", "V", "V", "Rh", "V", "V", "V", "Rh", "V", "V", "V", "Rh", "V", "V", "V", "Rh", "V", "V", "V", "Rh", "V", "V", "V", "Rh"], "cartesian_positions_angstrom": [[3.19, 2.741, -15.316], [-0.792, 4.036, -15.319], [5.471, 1.393, -15.319], [1.571, 4.537, -14.556], [-2.324, 4.962, -13.884], [3.156, 0.946, -13.884], [0.754, 2.247, -13.885], [4.718, 2.72, -12.853], [1.578, 0.902, -12.71], [2.214, 3.003, -12.357], [-0.084, 4.754, -12.351], [5.73, 0.41, -12.359], [4.718, 2.725, -10.571], [1.643, 2.749, -10.48], [-0.016, 5.375, -10.476], [6.234, 0.049, -10.479], [3.194, 1.761, -9.882], [0.024, 1.886, -9.883], [-1.648, 4.526, -9.88], [1.572, 4.541, -9.795], [3.155, 1.804, -7.901], [0.005, 1.832, -7.901], [-1.59, 4.538, -7.9], [1.572, 4.54, -7.846], [4.718, 2.724, -7.324], [-0.001, 0.013, -7.318], [-0.012, 5.442, -7.318], [1.583, 2.718, -7.318], [0.0, 0.006, -5.42], [-1.573, 2.724, -5.424], [3.14, -0.002, -5.42], [1.577, 2.721, -5.42], [1.572, 4.54, -4.769], [3.147, 1.814, -4.762], [-1.577, 4.54, -4.762], [0.001, 1.819, -4.762], [1.573, 4.54, -2.798], [3.145, 1.816, -2.798], [-1.573, 4.54, -2.798], [0.0, 1.816, -2.798], [0.0, 0.0, -2.226], [-1.573, 2.724, -2.226], [3.145, 0.0, -2.226], [1.573, 2.724, -2.226], [0.0, 0.0, -0.334], [-1.573, 2.724, -0.334], [3.145, 0.0, -0.334], [1.573, 2.724, -0.334], [1.573, 4.54, 0.334], [3.145, 1.816, 0.334], [-1.573, 4.54, 0.334], [0.0, 1.816, 0.334], [1.573, 4.54, 2.3], [3.145, 1.816, 2.3], [-1.573, 4.54, 2.3], [0.0, 1.816, 2.3], [0.0, 0.0, 2.872], [-1.573, 2.724, 2.872], [3.145, 0.0, 2.872], [1.573, 2.724, 2.872], [0.001, 0.008, 4.761], [-1.572, 2.724, 4.766], [3.148, -0.004, 4.776], [1.578, 2.716, 4.777], [1.586, 4.537, 5.412], [3.158, 1.814, 5.433], [-1.583, 4.538, 5.419], [-0.006, 1.819, 5.442], [3.148, -0.036, 7.867], [3.169, 1.792, 7.418], [-0.012, 1.827, 7.399], [1.594, 4.535, 7.383], [-1.592, 4.549, 7.38], [1.581, 2.707, 7.947], [4.721, 2.743, 8.044], [6.288, 0.023, 8.0], [1.59, 2.698, 9.819], [-1.577, 2.961, 9.914], [3.141, 5.477, 9.887], [0.06, 3.838, 10.394], [3.019, 3.688, 10.588], [1.35, 1.042, 10.761], [3.036, 0.195, 10.954], [5.004, 0.26, 11.362], [-1.215, 2.633, 11.879], [1.241, 3.219, 12.589], [-0.463, 5.174, 12.867], [3.541, 3.858, 13.176], [0.433, 0.942, 13.17], [4.267, 1.435, 13.923], [-0.394, 3.284, 14.614], [1.927, 4.659, 14.632], [1.985, 1.908, 14.741], [-1.946, 5.086, 15.39], [3.536, 0.093, 16.136], [-0.427, 1.466, 16.076], [3.543, 2.818, 16.124], [1.172, 3.276, 16.834], [2.763, 5.103, 17.565], [1.957, 0.997, 17.601], [-1.176, 3.733, 17.596], [4.326, 1.462, 18.298], [0.409, 1.938, 19.043], [2.731, 3.289, 19.044], [0.402, 4.618, 19.054], [-1.968, 5.095, 19.768]]}}, {"contact_face": "(111)", "contact_strains_percent": [-6.3, -6.3], "area_angstrom2": 34.3, "formula": "Al16Ga16N36Rh9V29", "electron_barrier_eV": 0.64, "hole_barrier_eV": 3.54, "interface_energy_J_per_m2": 0.99, "rough_electron_barrier_at_the_opposite_face_eV": 2.09, "k_mesh": [6, 6, 1], "largest_force_eV_per_angstrom": 0.034, "relaxation_settled": true, "thickest_mixed_layer_angstrom": 0.7, "contact_atoms": 38, "contact_atoms_over_3.6_angstrom_from_the_semiconductors": 20, "structure_from_the_learned_potential": {"lattice_angstrom": [[6.291, 0.0, 0.0], [-3.145, 5.448, 0.0], [2.549, -1.875, 36.027]], "species": ["Rh", "V", "V", "V", "Rh", "N", "V", "V", "V", "Rh", "N", "N", "N", "Ga", "Ga", "Ga", "Ga", "N", "N", "N", "N", "Al", "Al", "Al", "Al", "N", "N", "N", "N", "Ga", "Ga", "Ga", "Ga", "N", "N", "N", "N", "Al", "Al", "Al", "Al", "N", "N", "N", "N", "Ga", "Ga", "Ga", "Ga", "N", "N", "N", "N", "Al", "Al", "Al", "Al", "N", "N", "N", "N", "Ga", "Ga", "Ga", "Ga", "Al", "N", "N", "N", "N", "Al", "Al", "Al", "N", "N", "V", "N", "V", "V", "N", "V", "V", "Rh", "V", "V", "V", "Rh", "V", "V", "V", "Rh", "V", "V", "V", "Rh", "V", "V", "V", "Rh", "V", "V", "V", "Rh", "V", "V", "V"], "cartesian_positions_angstrom": [[1.472, 4.524, -14.709], [5.309, 1.453, -14.146], [-0.888, 3.991, -14.129], [3.136, 2.842, -14.066], [1.543, 0.972, -13.502], [4.975, 0.868, -12.431], [1.068, 3.028, -12.284], [3.11, 4.921, -12.28], [3.383, 0.036, -12.22], [-1.516, 2.775, -11.774], [1.532, 2.757, -10.462], [3.171, 5.394, -10.406], [3.15, 0.038, -10.366], [3.203, 1.922, -9.903], [-0.082, 1.814, -9.882], [-1.551, 4.43, -9.862], [1.577, 4.553, -9.75], [3.148, 1.838, -7.924], [-0.012, 1.812, -7.914], [-1.563, 4.519, -7.9], [1.571, 4.539, -7.846], [3.137, 0.015, -7.326], [-3.133, 5.445, -7.317], [1.567, 2.714, -7.316], [4.718, 2.719, -7.3], [0.004, 0.001, -5.434], [-1.573, 2.722, -5.421], [3.14, 0.007, -5.438], [1.568, 2.72, -5.432], [1.571, 4.542, -4.765], [3.142, 1.817, -4.753], [-1.571, 4.542, -4.755], [-0.0, 1.814, -4.752], [1.573, 4.54, -2.798], [3.145, 1.816, -2.798], [-1.573, 4.54, -2.798], [0.0, 1.816, -2.798], [0.0, 0.0, -2.226], [-1.573, 2.724, -2.226], [3.145, 0.0, -2.226], [1.573, 2.724, -2.226], [0.0, 0.0, -0.334], [-1.573, 2.724, -0.334], [3.145, 0.0, -0.334], [1.573, 2.724, -0.334], [1.573, 4.54, 0.334], [3.145, 1.816, 0.334], [-1.573, 4.54, 0.334], [0.0, 1.816, 0.334], [1.573, 4.54, 2.3], [3.145, 1.816, 2.3], [-1.573, 4.54, 2.3], [0.0, 1.816, 2.3], [0.0, 0.0, 2.872], [-1.573, 2.724, 2.872], [3.145, 0.0, 2.872], [1.573, 2.724, 2.872], [-0.005, -0.006, 4.78], [-1.573, 2.728, 4.792], [3.143, 0.0, 4.786], [1.574, 2.73, 4.802], [1.568, 4.555, 5.418], [3.152, 1.81, 5.396], [-1.576, 4.55, 5.424], [-0.003, 1.804, 5.391], [1.565, 2.727, 7.791], [1.559, 4.542, 7.439], [0.016, 1.801, 7.39], [-1.576, 4.551, 7.399], [3.156, 1.807, 7.457], [3.14, 5.441, 8.013], [-1.536, 2.739, 7.908], [-0.013, 5.424, 8.03], [3.134, 5.441, 9.889], [2.996, 0.102, 9.906], [3.01, 1.983, 10.208], [4.775, 2.722, 9.767], [-1.616, 4.467, 10.529], [-0.199, 1.694, 10.754], [1.378, 2.777, 10.758], [2.277, 4.459, 11.371], [3.387, 0.331, 11.857], [4.114, 2.738, 12.486], [1.574, 2.232, 12.749], [-1.557, 5.037, 13.107], [5.664, 0.874, 13.143], [0.883, 4.442, 13.882], [3.229, 4.024, 14.558], [3.218, 1.353, 14.586], [-0.686, 2.714, 14.654], [0.895, 0.909, 15.311], [4.792, 0.418, 16.037], [1.678, 3.156, 16.09], [-0.685, 4.513, 16.058], [4.027, 2.699, 16.804], [0.11, 2.238, 17.525], [3.244, 5.006, 17.486], [2.438, 0.885, 17.536], [0.883, 4.517, 18.25], [-1.489, 4.029, 19.033], [4.787, 1.376, 19.023], [2.489, 2.718, 19.021], [0.874, 0.901, 19.683], [3.268, 0.442, 20.404], [0.082, 3.164, 20.461], [2.46, 4.521, 20.414]]}, "structure_relaxed_in_r2scan": {"lattice_angstrom": [[6.291, 0.0, 0.0], [-3.145, 5.448, 0.0], [2.51, -1.902, 36.021]], "species": ["Rh", "V", "V", "V", "Rh", "N", "V", "V", "V", "Rh", "N", "N", "N", "Ga", "Ga", "Ga", "Ga", "N", "N", "N", "N", "Al", "Al", "Al", "Al", "N", "N", "N", "N", "Ga", "Ga", "Ga", "Ga", "N", "N", "N", "N", "Al", "Al", "Al", "Al", "N", "N", "N", "N", "Ga", "Ga", "Ga", "Ga", "N", "N", "N", "N", "Al", "Al", "Al", "Al", "N", "N", "N", "N", "Ga", "Ga", "Ga", "Ga", "Al", "N", "N", "N", "N", "Al", "Al", "Al", "N", "N", "V", "N", "V", "V", "N", "V", "V", "Rh", "V", "V", "V", "Rh", "V", "V", "V", "Rh", "V", "V", "V", "Rh", "V", "V", "V", "Rh", "V", "V", "V", "Rh", "V", "V", "V"], "cartesian_positions_angstrom": [[1.482, 4.558, -14.739], [5.326, 1.449, -14.09], [-0.843, 3.988, -14.116], [3.167, 2.889, -14.112], [1.582, 1.007, -13.513], [4.963, 0.861, -12.369], [1.12, 3.034, -12.288], [3.055, 4.892, -12.288], [3.379, -0.014, -12.209], [-1.493, 2.819, -11.748], [1.532, 2.74, -10.455], [3.16, 5.388, -10.392], [3.144, 0.045, -10.34], [3.229, 1.931, -9.908], [-0.1, 1.809, -9.892], [-1.556, 4.441, -9.869], [1.568, 4.543, -9.758], [3.15, 1.839, -7.903], [-0.01, 1.813, -7.9], [-1.566, 4.521, -7.879], [1.57, 4.538, -7.83], [3.137, 0.014, -7.332], [-3.134, 5.444, -7.323], [1.568, 2.715, -7.321], [4.719, 2.721, -7.304], [0.004, 0.0, -5.421], [-1.572, 2.721, -5.409], [3.142, 0.007, -5.426], [1.57, 2.719, -5.42], [1.571, 4.541, -4.775], [3.143, 1.817, -4.762], [-1.57, 4.541, -4.765], [0.001, 1.813, -4.761], [1.573, 4.54, -2.798], [3.145, 1.816, -2.798], [-1.573, 4.54, -2.798], [0.0, 1.816, -2.798], [0.0, 0.0, -2.226], [-1.573, 2.724, -2.226], [3.145, 0.0, -2.226], [1.573, 2.724, -2.226], [0.0, 0.0, -0.334], [-1.573, 2.724, -0.334], [3.145, 0.0, -0.334], [1.573, 2.724, -0.334], [1.573, 4.54, 0.334], [3.145, 1.816, 0.334], [-1.573, 4.54, 0.334], [0.0, 1.816, 0.334], [1.573, 4.54, 2.3], [3.145, 1.816, 2.3], [-1.573, 4.54, 2.3], [0.0, 1.816, 2.3], [0.0, 0.0, 2.872], [-1.573, 2.724, 2.872], [3.145, 0.0, 2.872], [1.573, 2.724, 2.872], [-0.007, -0.004, 4.772], [-1.565, 2.729, 4.773], [3.145, -0.005, 4.767], [1.581, 2.728, 4.775], [1.566, 4.544, 5.444], [3.155, 1.808, 5.41], [-1.576, 4.549, 5.434], [0.009, 1.811, 5.415], [1.601, 2.715, 7.914], [1.555, 4.538, 7.434], [0.024, 1.813, 7.383], [-1.584, 4.554, 7.396], [3.174, 1.799, 7.384], [3.13, 5.451, 8.005], [-1.545, 2.733, 7.912], [-0.018, 5.444, 8.038], [3.108, 5.5, 9.882], [2.951, 0.133, 9.905], [2.922, 2.038, 10.283], [4.75, 2.726, 9.774], [-1.704, 4.47, 10.53], [-0.225, 1.742, 10.728], [1.317, 2.806, 10.989], [2.299, 4.513, 11.382], [3.356, 0.313, 11.837], [4.094, 2.719, 12.518], [1.556, 2.244, 12.844], [-1.59, 5.042, 13.117], [5.65, 0.893, 13.16], [0.845, 4.464, 13.892], [3.189, 4.035, 14.56], [3.224, 1.345, 14.582], [-0.702, 2.718, 14.7], [0.884, 0.897, 15.336], [4.776, 0.402, 16.044], [1.654, 3.149, 16.087], [-0.706, 4.518, 16.094], [4.007, 2.7, 16.8], [0.088, 2.233, 17.536], [3.217, 4.985, 17.509], [2.435, 0.887, 17.537], [0.862, 4.516, 18.269], [-1.517, 4.05, 19.044], [4.778, 1.375, 19.017], [2.458, 2.7, 19.018], [0.865, 0.89, 19.682], [3.246, 0.438, 20.42], [0.064, 3.166, 20.482], [2.44, 4.519, 20.433]]}}], "notes_on_the_results": {"notes": ["in cells 1 and 2 the two interfaces together hold much more N than the semiconductor's formula gives, as the search could add and remove atoms; a real contact with less N to draw on could have another barrier", "the search could add or remove atoms at the chemical potentials given, as if from a reservoir, and the interface energy includes what that gained; had the two crystals been their only source, with pure elements left over or the alloy's proportions shifted, the same cells would give 1.81 J/m², or less if those elements reacted in turn"]}, "run_times": ["structure search with the learned potential PET-MAD, 2 runs (106 atoms): 500 to 771 s each on 16 vCPUs (AMD EPYC).", "r²SCAN relaxation in our DFT code, 2 runs (106 atoms): 255 to 316 s each on 16 vCPUs (AMD EPYC).", "r²SCAN single point in our DFT code (106 atoms): 762 s on 16 vCPUs (AMD EPYC).", "r²SCAN single point in our DFT code (106 atoms): 172 s on 16 vCPUs (AMD EPYC)."]}